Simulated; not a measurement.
{"formula": "Ca2PtCu2", "space_group": "Immm", "property": "plasma frequency and Fermi velocity", "method": {"name": "r²SCAN", "program": "The DFT code and BoltzTraP2 26.3.1", "known_error": "In our tests on 28 metals, its plasma frequencies missed the measured ones by 13% in the median and were mostly too high, most of all in the magnets Fe and FeSn, at 1.7 and 2.6 times the measured."}, "notes": ["BoltzTraP2 interpolated the bands from 2293 irreducible k-points. The sums over the Fermi surface are at 300 K, without spin–orbit coupling. The plasma frequency is Drude's, unscreened. All electrons are taken to have one mean free path λ, which isn't calculated. Correlations that make electrons heavier are left out."], "values": {"plasma_frequency_eV": 5.09, "rms_fermi_velocity_1e5_m_per_s": 6.73, "resistivity_times_mean_free_path_1e-16_ohm_m2": 13.2, "lowest_plasma_frequency_eV": 4.04, "highest_plasma_frequency_eV": 6.13, "resistivity_times_mean_free_path_along_best_axis_1e-16_ohm_m2": 9.46, "resistivity_times_mean_free_path_along_worst_axis_1e-16_ohm_m2": 20.3}, "structure": {"cell": {"a": 4.514, "b": 4.996, "c": 8.776}, "sites": [["Ca", "4i", 0, 0, 0.3076], ["Pt", "2b", 0, 0.5, 0.5], ["Cu", "4g", 0, 0.2528, 0]], "relaxed_in": "r²SCAN", "starting_structure": "a calculated one from the Alexandria database"}, "ground_state": {"method": "r²SCAN", "program": "dft", "energy_above_hull_meV_per_atom": 48, "magnetic_order": "none"}, "notes_on_the_results": {"notes": ["The plasma frequency is 6.13 eV along a, 4.90 along b and 4.04 along c, with a root mean square of 5.09. On their own k-mesh, these sums have 0.43 states per eV and atom at the Fermi level.", "The resistivity times λ is 9.46 × 10⁻¹⁶ Ω m² along a, 13.9 along b and 20.3 along c, with a harmonic mean of 13.2."]}, "run_times": {"this_property": ["r²SCAN single point with band energies, 5 runs (5 atoms, 576 k-points): from 15 s (bands at 129 k-points) to 30 s (bands at 320 k-points) on 4 vCPUs (AMD EPYC), summing to 1.8 min.", "r²SCAN single point with band energies, 3 runs (5 atoms, 576 k-points): from 9 s (bands at 1,146 k-points) to 12 s (bands at 1,147 k-points) on 16 vCPUs (AMD EPYC), summing to 31 s.", "BoltzTraP2, band interpolation and Boltzmann transport, 4 runs (5 atoms, 4 bands): from 8 s (129 irreducible k-points) to 28 s (2,293 irreducible k-points) on 4 vCPUs (Intel Xeon), summing to 56 s.", "Together these used 19 vCPU-minutes."]}}